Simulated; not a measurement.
{"material": "amorphous SiO₂/largely crystalline HfO₂ with an oxide layer of 75% Pa and 25% B", "family": "dipole layers between amorphous silica and largely crystalline hafnia", "design": {"dopant": "B", "codopant": "Pa", "share": 75}, "added_cations_1e14_per_cm2": {"B": 1.81, "Pa": 5.44}, "method": "Learned potentials made this structure. NEP89 quenched the two films, and PET-MAD relaxed them, and then, with every mass set to 25 u, melted the middle of the stack at 5000 K, held it at 3200 K for 4.5 ps, cooled it to 1400 K in 9 ps and then to 100 K, and relaxed it. r²SCAN at 500 eV (PAW, Γ point, dipole correction) then relaxed it for up to 12 steps, towards 0.12 eV/Å. Atoms tagged 0 stayed where the potentials put them, and those tagged 2 moved as one body. The undoped stacks' and crystalline oxides' values were calculated beforehand in the DFT code, with the same PAW files. A threshold shift is the vacuum step of a blank, which is the same stack with a layer of HfO₂, less this stack's.", "check_against_measurements": "This method missed its check: for six elements, differences between mean shifts were 0.32 V off, where 0.25 was allowed and predicting no change gives 0.44. That supports a large change's direction, and not its size. The other quantities are unchecked. No measured shift was compared for B. No measured shift was compared for Pa.", "limits": "There is no silicon channel, gate metal or fixed charge, and the layer was put at the interface by hand. The potentials have no explicit long-range electrostatics. PET-MAD's energies favour large dipoles more than r²SCAN's do, so it probably exaggerates differences between layers. The slab's free faces can set its gap. The melt's height is fixed by an assumed volume for each oxide, which the added thickness mostly repeats.", "note": "This is one small glass. Its step scatters from glass to glass by 0.6 to 1.2 V, depending on the layer, so only the mean of many is a prediction. A state's shares are as the DFT code divides it among the atoms, and another division would give other shares.", "zero_of_the_shifts": "The blank only adds HfO₂ to HfO₂, which should shift nothing, yet its vacuum step lies 0.26 ± 0.05 V from that of the stack with no layer, for an unknown cause. So the zero of these shifts is unsure by about that much, and those from the blank were mostly more negative than the measured ones. This layer's mean shift is negative from the blank and positive from the stack with no layer, so the calculation doesn't show which way it moves a threshold.", "threshold_shift_of_all_cells_V": {"mean": -0.244, "standard_error": 0.064, "cells": 126, "mean_from_the_stack_with_no_layer": 0.022}, "r2SCAN": {"vacuum_step_hafnia_less_silica_eV": -1.334, "slab_gap_eV": 2.743, "highest_filled_state_shares": {"O": 0.94, "Si": 0.0, "Hf": 0.06, "Pa": 0.0, "B": 0.0}, "lowest_empty_state_shares": {"O": 0.1, "Si": 0.0, "Hf": 0.01, "Pa": 0.89, "B": 0.0}, "threshold_shift_V": -0.507, "largest_force_left_eV_per_angstrom": 0.116, "dopants": {"B": {"effective_coordination_number": 3.0, "oxygen_bond_angstrom": 1.371, "share_of_its_oxygens_on_Si": 0.33, "share_of_its_oxygens_on_Hf": 0.67}, "Pa": {"effective_coordination_number": 5.5, "oxygen_bond_angstrom": 2.189, "share_of_its_oxygens_on_Si": 0.41, "share_of_its_oxygens_on_Hf": 0.41}}, "Si_O_Si_bridges": 40, "oxygens_on_one_Si": 16, "O_O_bonds": 0}, "structure_from_the_learned_potentials": {"cell_angstrom": [10.5, 10.5, 30.0], "elements": "O Si O Si O O Si Si O Si O Si O O O O Si O O O O Si Si O O O Si O O O O O Si O O O O Si O O O O Si O O Si Si Si O O O Si O O Si O O O O O O Si Si O O O O O Si Si Si Si O Hf O O Hf O O O Hf Hf O O O Hf O Hf O Hf O O Hf O O O O Hf O O O O O Hf Hf O O Hf Hf O O Hf Hf O Hf O O Hf O O O O O O O O Hf O Hf O Hf O O O O O O Hf O O O Hf Hf Hf Pa O Pa B Pa O O O O O Pa Pa B O O O O O O Pa O O O O O O", "tags": "00111000011111000101011110011001010101110110101111110011011000000000001111222222211212111121222212111111212122222222212111122221112212121111211111111111111111111111111111", "positions_angstrom": [[10.264, 2.8, 5.684], [2.263, 7.018, 7.228], [2.032, 3.398, 15.396], [7.436, 3.005, 11.001], [3.659, 6.585, 11.098], [3.798, 2.827, 8.473], [10.419, 5.594, 7.723], [8.931, 3.667, 6.192], [3.517, 6.931, 6.225], [3.168, 2.288, 14.99], [4.454, 0.973, 10.327], [4.501, 2.534, 9.926], [6.122, 5.893, 10.156], [5.748, 7.182, 12.532], [2.628, 7.058, 8.808], [5.298, 7.05, 8.049], [6.586, 6.3, 8.641], [9.484, 0.317, 16.017], [7.691, 7.498, 8.706], [8.484, 6.778, 13.341], [1.378, 5.684, 7.045], [10.186, 9.594, 15.188], [5.174, 6.099, 11.478], [8.796, 2.663, 10.11], [0.478, 0.231, 11.238], [4.754, 1.205, 6.532], [3.985, 2.627, 6.868], [6.414, 9.813, 11.028], [1.658, 6.351, 16.801], [5.816, 10.239, 8.502], [1.142, 0.468, 6.314], [8.998, 8.564, 14.76], [9.658, 3.0, 8.754], [9.676, 1.004, 18.998], [2.437, 2.69, 6.32], [7.035, 4.15, 14.908], [10.167, 6.987, 8.5], [8.871, 5.625, 12.226], [3.477, 3.267, 10.918], [3.874, 5.369, 15.004], [7.506, 3.908, 5.406], [4.123, 8.909, 10.092], [5.213, 10.082, 10.013], [3.308, 9.922, 7.624], [2.262, 4.646, 12.82], [5.055, 7.336, 6.462], [0.582, 9.493, 10.198], [9.078, 7.462, 9.588], [7.757, 4.436, 11.833], [7.247, 2.034, 12.287], [9.569, 8.899, 10.096], [3.588, 3.807, 12.433], [1.452, 8.335, 6.72], [1.031, 9.946, 8.72], [3.015, 7.757, 10.203], [0.428, 10.082, 13.844], [5.306, 8.948, 6.238], [1.634, 8.395, 10.782], [4.803, 9.712, 13.432], [5.923, 6.235, 5.596], [10.247, 4.506, 8.906], [1.723, 9.815, 7.299], [6.281, 4.722, 6.167], [6.855, 5.044, 7.657], [4.933, 3.802, 6.239], [8.547, 2.899, 7.575], [9.44, 5.187, 6.502], [0.447, 2.175, 8.169], [0.943, 2.064, 6.599], [4.836, 10.209, 7.196], [10.17, 0.352, 12.635], [7.903, 0.767, 16.332], [1.168, 0.495, 18.003], [8.726, 1.63, 20.642], [0.701, 6.3, 24.531], [0.696, 8.741, 24.592], [9.451, 2.353, 24.169], [2.447, 6.349, 22.572], [4.197, 6.298, 24.529], [2.448, 1.101, 22.588], [2.447, 7.595, 24.161], [10.332, 7.257, 17.437], [2.421, 8.671, 18.407], [9.447, 9.074, 22.779], [3.805, 0.636, 17.732], [5.95, 2.353, 24.17], [6.93, 2.087, 20.331], [5.94, 3.724, 20.136], [6.37, 8.402, 15.019], [2.459, 8.581, 20.456], [5.945, 6.353, 22.571], [4.288, 8.228, 21.191], [0.7, 4.936, 23.054], [2.448, 3.819, 22.772], [7.699, 8.742, 24.594], [0.698, 3.498, 24.588], [7.689, 7.546, 20.496], [9.448, 7.597, 24.162], [8.081, 10.232, 20.917], [3.179, 10.441, 20.424], [8.108, 2.207, 17.052], [9.382, 3.34, 19.703], [3.999, 2.912, 20.001], [6.628, 8.189, 17.064], [4.198, 10.188, 23.07], [0.646, 9.479, 21.004], [9.451, 6.349, 22.575], [3.451, 6.968, 17.751], [7.699, 10.189, 23.072], [5.95, 3.824, 22.775], [7.7, 1.056, 24.547], [2.449, 2.351, 24.17], [0.698, 10.188, 23.071], [9.452, 3.819, 22.77], [7.702, 4.936, 23.051], [0.702, 1.054, 24.547], [4.196, 8.74, 24.59], [9.312, 8.697, 20.444], [4.2, 1.054, 24.546], [2.642, 6.602, 19.626], [1.606, 3.111, 18.818], [0.782, 4.862, 20.892], [9.965, 9.256, 18.495], [5.949, 9.078, 22.782], [7.702, 3.498, 24.585], [5.949, 1.105, 22.588], [5.948, 7.596, 24.161], [7.097, 10.145, 17.135], [5.72, 7.094, 20.601], [6.375, 4.192, 18.309], [4.198, 4.935, 23.053], [2.447, 9.074, 22.779], [7.541, 4.903, 20.903], [9.449, 1.1, 22.589], [10.308, 7.11, 19.58], [7.696, 6.301, 24.525], [0.734, 8.882, 16.189], [2.676, 4.607, 19.831], [9.847, 5.202, 18.078], [2.455, 7.273, 13.968], [4.198, 3.496, 24.586], [9.475, 5.344, 20.147], [2.897, 1.409, 19.204], [2.57, 9.986, 16.709], [6.729, 10.028, 13.122], [5.495, 6.501, 16.481], [10.078, 3.07, 17.637], [9.167, 7.213, 14.461], [1.631, 5.409, 14.684], [9.953, 3.571, 15.674], [9.922, 4.719, 13.048], [8.346, 7.397, 17.33], [9.943, 1.875, 13.13], [8.711, 10.134, 12.521], [5.33, 4.382, 16.444], [8.487, 3.088, 14.023], [10.46, 0.022, 18.454], [4.939, 4.742, 12.357], [3.734, 2.574, 13.478], [5.346, 7.639, 18.665], [2.596, 0.809, 15.232], [9.996, 6.501, 15.275], [3.788, 8.44, 16.226], [4.509, 7.551, 14.337], [7.333, 1.044, 14.811], [9.073, 6.43, 10.837], [4.573, 5.233, 20.818], [4.474, 2.569, 15.951], [3.699, 4.926, 18.013], [6.082, 3.02, 10.077]]}, "structure_after_r2SCAN": {"cell_angstrom": [10.5, 10.5, 30.0], "elements": "O Si O Si O O Si Si O Si O Si O O O O Si O O O O Si Si O O O Si O O O O O Si O O O O Si O O O O Si O O Si Si Si O O O Si O O Si O O O O O O Si Si O O O O O Si Si Si Si O Hf O O Hf O O O Hf Hf O O O Hf O Hf O Hf O O Hf O O O O Hf O O O O O Hf Hf O O Hf Hf O O Hf Hf O Hf O O Hf O O O O O O O O Hf O Hf O Hf O O O O O O Hf O O O Hf Hf Hf Pa O Pa B Pa O O O O O Pa Pa B O O O O O O Pa O O O O O O", "tags": "00111000011111000101011110011001010101110110101111110011011000000000001111222222211212111121222212111111212122222222212111122221112212121111211111111111111111111111111111", "positions_angstrom": [[10.264, 2.8, 5.684], [2.263, 7.018, 7.228], [2.195, 3.467, 15.476], [7.458, 3.01, 11.026], [3.701, 6.596, 11.084], [3.798, 2.827, 8.473], [10.419, 5.594, 7.723], [8.931, 3.667, 6.192], [3.517, 6.931, 6.225], [3.316, 2.378, 14.988], [4.433, 0.978, 10.311], [4.507, 2.538, 9.92], [6.148, 5.846, 10.138], [5.85, 7.164, 12.473], [2.628, 7.058, 8.808], [5.298, 7.05, 8.049], [6.586, 6.3, 8.641], [9.74, 0.414, 15.926], [7.691, 7.498, 8.706], [8.589, 6.862, 13.323], [1.378, 5.684, 7.045], [10.412, 9.676, 15.098], [5.214, 6.097, 11.442], [8.796, 2.667, 10.11], [0.531, 0.286, 11.168], [4.754, 1.205, 6.532], [3.985, 2.627, 6.868], [6.445, 9.909, 11.038], [1.855, 6.45, 16.71], [5.816, 10.239, 8.502], [1.142, 0.468, 6.314], [9.197, 8.665, 14.707], [9.658, 3.0, 8.754], [9.917, 1.104, 18.814], [2.437, 2.69, 6.32], [7.218, 4.237, 14.851], [10.167, 6.987, 8.5], [8.918, 5.672, 12.221], [3.478, 3.29, 10.892], [3.979, 5.476, 14.995], [7.506, 3.908, 5.406], [4.167, 8.902, 10.098], [5.229, 10.102, 10.016], [3.308, 9.922, 7.624], [2.313, 4.668, 12.824], [5.055, 7.336, 6.462], [0.606, 9.498, 10.194], [9.083, 7.477, 9.576], [7.832, 4.428, 11.886], [7.303, 2.041, 12.316], [9.595, 8.895, 10.114], [3.618, 3.835, 12.394], [1.452, 8.335, 6.72], [1.031, 9.946, 8.72], [3.039, 7.767, 10.192], [0.61, 10.156, 13.733], [5.306, 8.948, 6.238], [1.666, 8.409, 10.789], [4.869, 9.666, 13.34], [5.923, 6.235, 5.596], [10.247, 4.506, 8.906], [1.723, 9.815, 7.299], [6.281, 4.722, 6.167], [6.855, 5.044, 7.657], [4.933, 3.802, 6.239], [8.547, 2.899, 7.575], [9.44, 5.187, 6.502], [0.447, 2.175, 8.169], [0.943, 2.064, 6.599], [4.836, 10.209, 7.196], [10.267, 0.431, 12.578], [8.168, 0.858, 16.279], [1.443, 0.554, 17.951], [8.986, 1.715, 20.462], [0.981, 6.387, 24.362], [0.976, 8.829, 24.424], [9.73, 2.441, 24.001], [2.726, 6.436, 22.403], [4.476, 6.386, 24.36], [2.727, 1.188, 22.419], [2.726, 7.682, 23.992], [10.546, 7.354, 17.339], [2.678, 8.746, 18.32], [9.727, 9.161, 22.61], [4.055, 0.714, 17.662], [6.229, 2.441, 24.001], [7.198, 2.131, 20.099], [6.201, 3.77, 20.004], [6.552, 8.616, 14.876], [2.754, 8.619, 20.373], [6.224, 6.44, 22.403], [4.58, 8.216, 21.055], [0.98, 5.023, 22.885], [2.727, 3.906, 22.604], [7.978, 8.829, 24.425], [0.978, 3.585, 24.42], [7.96, 7.612, 20.362], [9.727, 7.684, 23.994], [8.376, 10.316, 20.754], [3.559, 10.457, 20.35], [8.447, 2.338, 16.885], [9.656, 3.423, 19.523], [4.267, 2.96, 19.889], [6.849, 8.302, 16.905], [4.478, 10.275, 22.901], [0.939, 9.577, 20.843], [9.73, 6.436, 22.406], [3.651, 7.045, 17.638], [7.979, 10.277, 22.904], [6.229, 3.911, 22.606], [7.979, 1.143, 24.378], [2.728, 2.438, 24.002], [0.978, 10.275, 22.902], [9.731, 3.907, 22.602], [7.981, 5.023, 22.883], [0.981, 1.142, 24.378], [4.476, 8.827, 24.422], [9.582, 8.76, 20.345], [4.479, 1.141, 24.377], [2.887, 6.663, 19.507], [1.878, 3.169, 18.724], [1.053, 4.934, 20.747], [10.212, 9.337, 18.388], [6.229, 9.165, 22.614], [7.981, 3.586, 24.416], [6.228, 1.192, 22.419], [6.227, 7.683, 23.992], [7.38, 10.246, 17.107], [6.004, 7.125, 20.418], [6.562, 4.321, 18.192], [4.477, 5.022, 22.885], [2.727, 9.161, 22.611], [7.804, 4.959, 20.744], [9.728, 1.188, 22.42], [10.555, 7.178, 19.452], [7.976, 6.388, 24.356], [0.97, 8.981, 16.095], [2.949, 4.67, 19.721], [10.156, 5.264, 17.944], [2.56, 7.279, 13.928], [4.477, 3.584, 24.418], [9.745, 5.401, 20.007], [3.165, 1.437, 19.166], [2.809, 10.065, 16.651], [6.814, 10.163, 13.11], [5.763, 6.601, 16.234], [10.448, 3.17, 17.489], [9.32, 7.316, 14.4], [1.697, 5.471, 14.652], [10.179, 3.794, 15.555], [10.018, 4.806, 13.012], [8.552, 7.496, 17.211], [10.092, 1.964, 13.071], [8.806, 10.226, 12.519], [5.533, 4.505, 16.328], [8.663, 3.149, 14.021], [10.712, 0.096, 18.348], [4.972, 4.755, 12.332], [3.793, 2.617, 13.443], [5.592, 7.692, 18.484], [2.759, 0.889, 15.186], [10.191, 6.615, 15.186], [3.998, 8.516, 16.12], [4.638, 7.615, 14.237], [7.528, 1.126, 14.788], [9.056, 6.429, 10.809], [4.835, 5.286, 20.674], [4.675, 2.671, 15.863], [3.936, 5.015, 17.895], [6.089, 3.012, 10.12]]}, "run_times": ["melt and quench of 2 cells with the learned potential PET-MAD, 64 runs (170 atoms): 2,174 to 5,826 s each on 4 vCPUs (AMD EPYC, Intel Xeon).", "r²SCAN relaxation, 128 runs (170 atoms): 224 to 2,794 s each on 16 vCPUs (AMD EPYC, Intel Xeon).", "HSE06 single point, 4 runs (170 atoms): 547 to 1,471 s each on 16 vCPUs (AMD EPYC, Intel Xeon)."]}